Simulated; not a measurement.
{"material": "amorphous Si₇₄B₂₆ oxide", "family": "silicate glasses and oxynitrides", "design": {"base": "Si", "second": "B", "second_percent": 26, "third": null, "third_percent": 0, "fourth": null, "fourth_percent": 0, "nitrogen": 0}, "nominal_atomic_percent": {"B": 9.06, "O": 65.16, "Si": 25.78}, "method": "One cell of this glass, which learned potentials quenched from the melt and DFT then relaxed. One cell's values scatter about the glass's. Springs kept the hot anions from pairing. So fast a quench leaves more disorder than a real glass has, and the composition may really crystallise or unmix. VASP then calculated the cells in r²SCAN+rVV10 at one k-point, without spin. A cell counts as relaxed if no force is over 0.15 eV/Å. A learned potential proposes how the ions follow a strain or a field, and directions in which it slides are pinned. That can leave one cell's modulus a fifth too high. The moduli are Voigt's averages, an upper bound. Neighbours are counted within 1.32 times the cation's usual distance to its three nearest anions, and their means are over the cations. The mean bond length averages each kind of bond's median. The formation energy is from the elements' crystals and molecules, whose runs had their own cutoff and k-meshes, with no correction. The electrons' responses are plain r²SCAN's. The spectrum is of independent electrons on a finer mesh, with the empty bands raised by HSE06's shift. Tauc's line is fitted where α is 30,000 to 200,000 per cm, and no gap is given where it ends well below the cells' lowest transitions. The index is at 633 nm, from ε∞ in a finite field, with that spectrum's dispersion.", "check_against_measurements": {"summary": "Against measurements on dense films and bulk glasses of oxides and oxynitrides, this method's mean error, and its root-mean-square error in a change, were: density 1% low and 5% (45 cases); Young's modulus 18% low and 21% (29 cases); index 1% high and 3% (34 cases); dielectric constant κ 3% low and 37% (76 cases); Tauc gap 13% low and 23% (31 cases, and 1 with no value). Over amorphous materials of all sorts, they were 1% high and 2% for 50 bond lengths, and 1% high and 13% for 53 coordination numbers. No formation energy or thermal conductivity was compared.", "properties": {"density": {"bar": "met", "least_change_taken_as_resolved": "12%"}, "Young's modulus": {"bar": "missed, with an error in a change of 21% (23% among films), against a bar of 11% and 64% for predicting no change", "least_change_taken_as_resolved": "26%"}, "refractive index": {"bar": "missed, with an error in a change of 4.1% among films, against a bar of 3.5% and 19% for predicting no change", "least_change_taken_as_resolved": "7%"}, "dielectric constant κ": {"bar": "missed, with an error in a change of 37% (45% among films), against a bar of 15% and 90% for predicting no change", "least_change_taken_as_resolved": "45%"}, "Tauc gap": {"bar": "missed, with an error in a change of 23%, against a bar of 9% and 39% for predicting no change", "least_change_taken_as_resolved": "26%"}, "mean bond length": {"bar": "missed, with an error in a change of 2.7% among films, against a bar of 2% and 22% for predicting no change", "least_change_taken_as_resolved": "4%"}, "mean coordination number": {"bar": "missed, with an error in a change of 13% (15% among films), against a bar of 10% and 69% for predicting no change", "least_change_taken_as_resolved": "17%"}}}, "atoms_in_the_cell": {"B": 8, "O": 64, "Si": 26}, "density_g_per_cm3": 1.994, "youngs_modulus_gpa": 38.598, "mean_coordination": 3.735, "mean_bond_length_angstrom": 1.575, "formation_energy_ev_per_atom": -2.838, "static_dielectric_constant": 3.384, "refractive_index": 1.43, "tauc_gap_ev": 8.252, "bulk_modulus_gpa": 22.243, "shear_modulus_gpa": 15.939, "electronic_dielectric_constant": 2.025, "hse06_gap_between_levels_at_gamma_ev": 7.272, "failures": [], "structure_from_the_learned_potential": {"cubic_cell_side_angstrom": 11.499, "positions_angstrom": {"B": [[8.303, 1.91, 1.311], [9.201, 3.945, 5.194], [1.039, 2.05, 3.062], [7.143, 11.446, 0.054], [10.816, 9.802, 3.179], [4.932, 2.524, 3.945], [10.026, 9.964, 7.31], [4.375, 9.007, 3.736]], "O": [[11.113, 0.749, 0.823], [0.289, 10.085, 2.304], [5.586, 9.92, 9.074], [3.654, 10.385, 7.136], [10.203, 3.143, 4.764], [4.734, 2.524, 10.77], [0.148, 2.802, 2.352], [2.225, 8.277, 6.879], [9.646, 10.539, 3.418], [7.901, 6.022, 11.341], [1.737, 10.842, 0.312], [11.354, 1.165, 6.051], [7.5, 4.934, 2.22], [11.129, 10.673, 7.648], [3.36, 9.143, 4.642], [0.465, 3.641, 6.584], [6.005, 6.99, 5.32], [7.505, 2.277, 2.357], [1.604, 8.257, 11.343], [6.538, 1.273, 9.149], [6.076, 7.006, 1.584], [1.537, 5.887, 7.245], [1.528, 5.562, 11.211], [0.306, 3.123, 11.314], [9.532, 9.126, 8.259], [4.283, 1.557, 4.295], [9.467, 10.07, 6.078], [8.054, 0.782, 0.595], [7.998, 3.888, 4.547], [10.392, 5.227, 11.05], [5.638, 3.566, 3.568], [9.339, 4.804, 6.265], [5.662, 9.283, 4.138], [10.791, 8.714, 4.056], [11.299, 9.729, 10.27], [9.38, 2.69, 0.976], [5.168, 7.472, 7.746], [8.047, 3.172, 7.707], [5.61, 4.776, 0.396], [1.441, 10.539, 5.724], [6.751, 9.152, 6.682], [5.347, 3.007, 7.709], [3.708, 6.904, 0.372], [6.978, 5.567, 7.28], [3.962, 0.544, 9.333], [5.319, 8.91, 0.028], [2.72, 3.586, 7.844], [7.054, 8.151, 9.421], [4.43, 4.773, 9.428], [2.334, 9.985, 9.421], [1.578, 0.893, 2.549], [4.436, 5.231, 6.728], [9.719, 7.598, 10.323], [7.554, 10.232, 11.074], [6.791, 3.772, 9.814], [2.655, 7.044, 9.315], [0.237, 7.745, 8.586], [0.486, 4.374, 9.089], [1.799, 0.554, 7.853], [8.999, 5.473, 8.871], [1.284, 2.462, 4.338], [5.797, 0.246, 11.392], [8.09, 8.491, 4.525], [4.125, 8.583, 2.449]], "Si": [[1.371, 9.722, 10.7], [6.811, 5.703, 0.983], [8.365, 4.793, 7.56], [5.347, 4.002, 10.529], [0.699, 0.023, 6.784], [10.963, 2.353, 0.949], [7.232, 3.662, 3.157], [0.812, 11.396, 1.509], [6.15, 8.699, 8.122], [2.393, 6.912, 10.921], [0.097, 2.63, 5.424], [1.305, 4.37, 7.709], [5.221, 1.1, 10.141], [3.0, 11.116, 8.454], [4.773, 7.865, 1.139], [6.614, 8.499, 5.175], [1.688, 7.289, 8.02], [9.197, 6.076, 10.372], [4.212, 4.149, 7.921], [0.33, 4.603, 10.671], [6.732, 2.757, 8.534], [9.397, 9.415, 4.62], [6.394, 9.308, 10.404], [10.581, 8.571, 9.384], [5.644, 6.29, 6.739], [2.713, 9.575, 6.056]]}}, "structure_relaxed_by_dft": {"cubic_cell_side_angstrom": 11.53, "positions_angstrom": {"B": [[8.304, 1.901, 1.313], [9.234, 3.976, 5.234], [0.963, 2.057, 3.035], [7.124, 11.459, 0.048], [10.824, 9.844, 3.145], [4.907, 2.864, 4.365], [10.079, 9.972, 7.314], [4.374, 8.967, 3.751]], "O": [[11.123, 0.754, 0.754], [0.248, 10.137, 2.255], [5.585, 9.915, 9.09], [3.664, 10.37, 7.12], [10.218, 3.142, 4.824], [4.752, 2.529, 10.738], [0.026, 2.772, 2.345], [2.191, 8.282, 6.891], [9.658, 10.593, 3.423], [7.932, 6.026, 11.375], [1.737, 10.883, 0.28], [11.399, 1.141, 6.033], [7.519, 4.912, 2.211], [11.199, 10.666, 7.632], [3.349, 9.091, 4.649], [0.502, 3.602, 6.61], [6.055, 6.98, 5.336], [7.594, 2.278, 2.423], [1.653, 8.295, 11.346], [6.583, 1.267, 9.166], [6.097, 6.994, 1.573], [1.542, 5.876, 7.266], [1.533, 5.589, 11.215], [0.307, 3.151, 11.356], [9.579, 9.148, 8.276], [4.178, 2.206, 5.084], [9.513, 10.071, 6.081], [7.996, 0.764, 0.64], [8.033, 3.939, 4.575], [10.433, 5.254, 11.066], [5.679, 3.584, 3.593], [9.379, 4.842, 6.302], [5.648, 9.27, 4.181], [10.799, 8.745, 4.02], [11.35, 9.743, 10.28], [9.356, 2.673, 0.876], [5.175, 7.474, 7.75], [8.1, 3.189, 7.737], [5.638, 4.764, 0.379], [1.457, 10.546, 5.699], [6.78, 9.141, 6.704], [5.401, 3.019, 7.743], [3.728, 6.895, 0.352], [7.008, 5.578, 7.319], [3.994, 0.541, 9.289], [5.327, 8.907, 0.028], [2.75, 3.594, 7.889], [7.064, 8.145, 9.446], [4.487, 4.803, 9.422], [2.352, 10.021, 9.417], [1.535, 0.916, 2.503], [4.474, 5.22, 6.72], [9.741, 7.628, 10.358], [7.545, 10.243, 11.1], [6.84, 3.766, 9.845], [2.673, 7.058, 9.32], [0.235, 7.729, 8.629], [0.494, 4.365, 9.108], [1.824, 0.54, 7.825], [9.032, 5.504, 8.903], [1.237, 2.476, 4.302], [5.781, 0.227, 11.374], [8.104, 8.535, 4.514], [4.153, 8.552, 2.456]], "Si": [[1.395, 9.754, 10.698], [6.837, 5.689, 0.976], [8.404, 4.814, 7.596], [5.381, 4.01, 10.529], [0.72, 0.003, 6.764], [10.941, 2.357, 0.9], [7.272, 3.667, 3.191], [0.787, 11.44, 1.456], [6.162, 8.694, 8.143], [2.414, 6.929, 10.929], [0.096, 2.622, 5.436], [1.327, 4.354, 7.733], [5.236, 1.096, 10.122], [3.023, 11.134, 8.431], [4.79, 7.849, 1.132], [6.639, 8.5, 5.192], [1.682, 7.283, 8.037], [9.227, 6.099, 10.406], [4.248, 4.144, 7.924], [0.336, 4.62, 10.687], [6.786, 2.755, 8.559], [9.419, 9.452, 4.614], [6.396, 9.307, 10.426], [10.615, 8.582, 9.409], [5.676, 6.286, 6.756], [2.705, 9.559, 6.053]]}}, "run_times": ["melt and quench on the learned potential PET-MAD-S 1.6 (with VASP's single points, to correct its pressure) (103 atoms): 7,369 s on 4 vCPUs (AMD EPYC).", "r²SCAN+rVV10 relaxation in VASP, 6 runs (98 to 103 atoms): 194 to 592 s each on 16 vCPUs (AMD EPYC, Intel Xeon).", "r²SCAN response to a field in VASP, 4 runs (98 to 103 atoms): 655 to 1,531 s each on 16 vCPUs (AMD EPYC, Intel Xeon).", "r²SCAN response to a field in VASP (again, by damped steps, as the Born charges had missed their sum rule), 2 runs (98 to 103 atoms): 1,503 to 2,003 s each on 16 vCPUs (AMD EPYC, Intel Xeon).", "r²SCAN+rVV10 force constants in VASP, 4 runs (98 to 103 atoms): 421 to 739 s each on 16 vCPUs (AMD EPYC, Intel Xeon).", "r²SCAN+rVV10 elastic constants in VASP, 6 runs (98 to 103 atoms): 562 to 1,104 s each on 16 vCPUs (AMD EPYC, Intel Xeon).", "HSE06 levels in VASP, 4 runs (98 to 103 atoms): 85 to 225 s each on 16 vCPUs (AMD EPYC).", "r²SCAN optical spectrum in VASP, 4 runs (98 to 103 atoms): 430 to 717 s each on 16 vCPUs (AMD EPYC, Intel Xeon).", "melt and quench on the learned potential PET-MAD-S 1.6, 5 runs (98 to 103 atoms): 2,999 to 7,199 s each on 4 vCPUs (AMD EPYC, Intel Xeon)."]}